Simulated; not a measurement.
{"series": "HN(CH3)2* → CH3NHCH2* + H*, on the clean faces of conductors", "what_changes": "the face", "about": "These values are gathered from the members' own records, and the series may have further members that aren't given here. A pair of members is compared in the methods that have both. The methods disagree on it if two put it in opposite orders, each by more than any stated margin, and it's otherwise too close to tell if one is within that margin. Signs are counted likewise. A percentage is null where the mean size is within the margin. Agreement between methods doesn't show that they're right.", "quantities": [{"quantity": "the reaction's energy, in eV", "methods_and_checks": ["Plane-wave PAW DFT. rev-vdW-DF2 made the structures and vibrations, from starts that learned potentials proposed, and r²SCAN+rVV10, optB88-vdW and RPBE are single points on those structures. optB88-vdW is close kin to rev-vdW-DF2, so their agreement shows little, and RPBE has no dispersion, so it binds large fragments too weakly. A star marks what is adsorbed. Each fragment is alone in its cell on a clean face, where a film that grows is crowded and rough. Energies are electronic, with no zero-point energy unless they say so. Against 9 binding energies of H, O and small molecules on Ru, Rh and Ir, derived from measurements, the mean absolute error was 0.33 eV (29% of the mean size) in rev-vdW-DF2, 0.49 (43%) in r²SCAN+rVV10, 0.33 (29%) in optB88-vdW and 0.29 (25%) in RPBE. In rev-vdW-DF2, all of them were too strong. RPBE's error is mostly that of NH₃ and two alkanes, which it binds too weakly or not at all. In rev-vdW-DF2, 7 differences between them of over 0.2 eV (0.61 on average) were 25% off, and 100% had the right sign. So rev-vdW-DF2 missed our pass mark (0.2 eV and 25%, with differences under 50% off and 85% right in sign). Trends between faces are barely tested. No measured case had a halogen, a precursor or a large ligand, or was on Mo or a compound."], "members": [{"member": "Co(0001)", "rev-vdW-DF2": -0.05, "r²SCAN+rVV10": -0.04, "optB88-vdW": 0.1, "RPBE": 0.3}, {"member": "CoAl(110)", "rev-vdW-DF2": -0.37, "r²SCAN+rVV10": -0.42, "optB88-vdW": -0.24, "RPBE": -0.14}, {"member": "CoSi₂(110)", "rev-vdW-DF2": -0.07, "r²SCAN+rVV10": -0.23, "optB88-vdW": -0.04, "RPBE": 0.19}, {"member": "CoSi₂(111)", "rev-vdW-DF2": 0.4, "r²SCAN+rVV10": 0.24, "optB88-vdW": 0.5, "RPBE": 0.52}, {"member": "Cu(111)", "rev-vdW-DF2": 0.84, "r²SCAN+rVV10": 0.71, "optB88-vdW": 0.92, "RPBE": 1.02}, {"member": "Ir(111)", "rev-vdW-DF2": -0.26, "r²SCAN+rVV10": -0.35, "optB88-vdW": -0.2, "RPBE": -0.12}, {"member": "MnP-type RhSi(011)", "rev-vdW-DF2": 0.56, "r²SCAN+rVV10": 0.56, "optB88-vdW": 0.54, "RPBE": 0.68}, {"member": "Mo(110)", "rev-vdW-DF2": -0.66, "r²SCAN+rVV10": -0.76, "optB88-vdW": -0.55, "RPBE": -0.39}, {"member": "Ni(111)", "rev-vdW-DF2": 0.01, "r²SCAN+rVV10": 0.01, "optB88-vdW": 0.14, "RPBE": 0.33}, {"member": "Rh(111)", "rev-vdW-DF2": -0.16, "r²SCAN+rVV10": -0.22, "optB88-vdW": -0.07, "RPBE": 0.02}, {"member": "Ru(0001)", "rev-vdW-DF2": -0.34, "r²SCAN+rVV10": -0.41, "optB88-vdW": -0.18, "RPBE": -0.08}, {"member": "Ru(10-11)", "rev-vdW-DF2": -0.48, "r²SCAN+rVV10": -0.6, "optB88-vdW": -0.31, "RPBE": -0.2}, {"member": "W(110)", "rev-vdW-DF2": -0.74, "r²SCAN+rVV10": -0.94, "optB88-vdW": -0.61, "RPBE": -0.53}, {"member": "δ-Ni₂Si(100)", "rev-vdW-DF2": 0.52, "r²SCAN+rVV10": 0.5, "optB88-vdW": 0.62, "RPBE": 0.66}], "agreement": {"margin": 0.05, "all methods but RPBE": {"on_each_member's_sign": {"agree": 11, "disagree": 0, "too_close_to_tell": 3}, "on_each_pair's_order": {"agree": 83, "disagree": 1, "too_close_to_tell": 7}}, "all methods": {"on_each_member's_sign": {"agree": 10, "disagree": 1, "too_close_to_tell": 3}, "on_each_pair's_order": {"agree": 83, "disagree": 1, "too_close_to_tell": 7}}, "r²SCAN+rVV10 against rev-vdW-DF2": {"on_each_member's_sign": {"agree": 12, "disagree": 0, "too_close_to_tell": 2}, "on_each_pair's_order": {"agree": 86, "disagree": 0, "too_close_to_tell": 5}, "mean_difference": -0.0821, "mean_absolute_difference_as_percent_of_the_mean_size": 21.4, "mean_absolute_difference_in_changes_between_members_as_percent_of_their_mean_size": 14.1}, "optB88-vdW against rev-vdW-DF2": {"on_each_member's_sign": {"agree": 11, "disagree": 0, "too_close_to_tell": 3}, "on_each_pair's_order": {"agree": 83, "disagree": 0, "too_close_to_tell": 8}, "mean_difference": 0.101, "mean_absolute_difference_as_percent_of_the_mean_size": 26.7, "mean_absolute_difference_in_changes_between_members_as_percent_of_their_mean_size": 10.5}, "RPBE against rev-vdW-DF2": {"on_each_member's_sign": {"agree": 10, "disagree": 1, "too_close_to_tell": 3}, "on_each_pair's_order": {"agree": 85, "disagree": 0, "too_close_to_tell": 6}, "mean_difference": 0.219, "mean_absolute_difference_as_percent_of_the_mean_size": 56.0, "mean_absolute_difference_in_changes_between_members_as_percent_of_their_mean_size": 15.8}}}, {"quantity": "the barrier, as the rise from the reactants to the highest of them, the top and the products, in eV", "methods_and_checks": ["Plane-wave PAW DFT. rev-vdW-DF2 made the structures and vibrations, from starts that learned potentials proposed, and r²SCAN+rVV10, optB88-vdW and RPBE are single points on those structures. optB88-vdW is close kin to rev-vdW-DF2, so their agreement shows little, and RPBE has no dispersion, so it binds large fragments too weakly. A star marks what is adsorbed. Each fragment is alone in its cell on a clean face, where a film that grows is crowded and rough. Energies are electronic, with no zero-point energy unless they say so. Against 15 barriers of small molecules on Ru, Rh, Ir and NiAl, derived from measurements (three are those of functionals that match molecular beams, one of them RPBE), the mean absolute error was 0.41 eV (46% of the mean size) in rev-vdW-DF2, 0.50 (55%) in r²SCAN+rVV10, 0.35 (39%) in optB88-vdW and 0.16 (18%) in RPBE. On average rev-vdW-DF2 put the 7 from the gas 0.56 eV (77%) too low, the 5 splittings on the surface 0.29 eV (31%) too low and the 3 recombinations 0.28 eV (22%) too high. In rev-vdW-DF2, 29 differences between them of over 0.2 eV (0.87 on average) were 58% off, and 86% had the right sign. So rev-vdW-DF2 missed our pass mark (0.2 eV and 25%, with differences under 50% off and 85% right in sign). RPBE met it. Trends between faces are barely tested. No measured case had a halogen, a precursor or a large ligand, or was on Mo or a silicide."], "members": [{"member": "Co(0001)", "rev-vdW-DF2": 0.85, "r²SCAN+rVV10": 0.96, "optB88-vdW": 0.96, "RPBE": 1.09}, {"member": "CoAl(110)", "rev-vdW-DF2": 0.65, "r²SCAN+rVV10": 0.61, "optB88-vdW": 0.76, "RPBE": 0.82}, {"member": "CoSi₂(110)", "rev-vdW-DF2": 0.97, "r²SCAN+rVV10": 0.87, "optB88-vdW": 1.09, "RPBE": 1.17}, {"member": "CoSi₂(111)", "rev-vdW-DF2": 1.26, "r²SCAN+rVV10": 1.16, "optB88-vdW": 1.4, "RPBE": 1.4}, {"member": "Cu(111)", "rev-vdW-DF2": 1.3, "r²SCAN+rVV10": 1.39, "optB88-vdW": 1.36, "RPBE": 1.27}, {"member": "Ir(111)", "rev-vdW-DF2": 0.77, "r²SCAN+rVV10": 0.73, "optB88-vdW": 0.88, "RPBE": 0.91}, {"member": "MnP-type RhSi(011)", "rev-vdW-DF2": 1.41, "r²SCAN+rVV10": 1.51, "optB88-vdW": 1.53, "RPBE": 1.59}, {"member": "Mo(110)", "rev-vdW-DF2": 0.61, "r²SCAN+rVV10": 0.64, "optB88-vdW": 0.7, "RPBE": 0.78}, {"member": "Ni(111)", "rev-vdW-DF2": 0.83, "r²SCAN+rVV10": 0.87, "optB88-vdW": 0.94, "RPBE": 1.05}, {"member": "Rh(111)", "rev-vdW-DF2": 0.7, "r²SCAN+rVV10": 0.68, "optB88-vdW": 0.82, "RPBE": 0.87}, {"member": "Ru(0001)", "rev-vdW-DF2": 0.64, "r²SCAN+rVV10": 0.65, "optB88-vdW": 0.75, "RPBE": 0.79}, {"member": "Ru(10-11)", "rev-vdW-DF2": 0.54, "r²SCAN+rVV10": 0.55, "optB88-vdW": 0.64, "RPBE": 0.68}, {"member": "W(110)", "rev-vdW-DF2": 0.6, "r²SCAN+rVV10": 0.59, "optB88-vdW": 0.69, "RPBE": 0.74}, {"member": "δ-Ni₂Si(100)", "rev-vdW-DF2": 1.01, "r²SCAN+rVV10": 1.01, "optB88-vdW": 1.13, "RPBE": 1.15}], "agreement": {"margin": 0.05, "all methods but RPBE": {"on_each_member's_sign": {"agree": 14, "disagree": 0}, "on_each_pair's_order": {"agree": 74, "disagree": 1, "too_close_to_tell": 16}}, "all methods": {"on_each_member's_sign": {"agree": 14, "disagree": 0}, "on_each_pair's_order": {"agree": 74, "disagree": 2, "too_close_to_tell": 15}}, "r²SCAN+rVV10 against rev-vdW-DF2": {"on_each_member's_sign": {"agree": 14, "disagree": 0}, "on_each_pair's_order": {"agree": 74, "disagree": 1, "too_close_to_tell": 16}, "mean_difference": 0.00571, "mean_absolute_difference_as_percent_of_the_mean_size": 5.8, "mean_absolute_difference_in_changes_between_members_as_percent_of_their_mean_size": 23.6}, "optB88-vdW against rev-vdW-DF2": {"on_each_member's_sign": {"agree": 14, "disagree": 0}, "on_each_pair's_order": {"agree": 80, "disagree": 0, "too_close_to_tell": 11}, "mean_difference": 0.108, "mean_absolute_difference_as_percent_of_the_mean_size": 12.4, "mean_absolute_difference_in_changes_between_members_as_percent_of_their_mean_size": 6.2}, "RPBE against rev-vdW-DF2": {"on_each_member's_sign": {"agree": 14, "disagree": 0}, "on_each_pair's_order": {"agree": 80, "disagree": 0, "too_close_to_tell": 11}, "mean_difference": 0.155, "mean_absolute_difference_as_percent_of_the_mean_size": 18.4, "mean_absolute_difference_in_changes_between_members_as_percent_of_their_mean_size": 18.5}}}]}